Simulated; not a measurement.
{"formula": "InMo6Se4S4", "space_group": "P1", "property": "Bader charges", "method": {"name": "r²SCAN, with Bader's analysis of the density", "program": "our DFT code", "known_error": "In our tests on over 100 crystals, our DFT code's and VASP's mean charges of an element differed by 0.01 e in the median, and by about 0.3 e at most, in perchlorates, where our DFT code's match a calculation with all the electrons."}, "notes": ["Sites are numbered by element in the order of the structure's list, and are given only where an element's atoms differ by 0.05 e or more.", "A Bader charge is not an oxidation state: in a salt it's usually smaller, and in an alloy it also counts how the atoms share the space.", "Our own script averages the atoms' charges, and gives any maximum of the density on a bond between two like atoms of a non-metal or metalloid to those atoms.", "Electrons between the atoms, as in an electride, count as an atom's unless the density has a maximum there."], "caution": "The crystal's structure or ground state is in some doubt; see the notes after the results.", "values": {"mean_charges_e": {"In": 1.21, "Mo": 0.92, "Se": -0.76, "S": -0.92}, "charges_of_unlike_sites_e": {"Se1": -0.72, "Se2": -0.8, "Se3": -0.75, "Se4": -0.79, "S1": -0.89, "S2": -0.92, "S3": -0.89, "S4": -0.98}, "mean_basin_volumes_Å3": {"In": 19.9, "Mo": 13.7, "Se": 26.4, "S": 23.6}}, "structure": {"cell": {"a": 6.715, "b": 6.686, "c": 6.783, "alpha": 93.7, "beta": 95.68, "gamma": 92.66}, "sites": [["In", "1a", 0, 0, 0], ["Mo", "1a", 0.2469, 0.6257, 0.3093], ["Mo", "1a", 0.4249, 0.3062, 0.4408], ["Mo", "1a", 0.4707, 0.6658, 0.6602], ["Mo", "1a", 0.5608, 0.487, 0.1328], ["Mo", "1a", 0.5984, 0.8377, 0.3506], ["Mo", "1a", 0.7813, 0.5242, 0.4915], ["Se", "1a", 0.1478, 0.4505, 0.6249], ["Se", "1a", 0.3811, 0.8138, 0.0153], ["Se", "1a", 0.6451, 0.3405, 0.7733], ["Se", "1a", 0.7543, 0.1959, 0.2716], ["S", "1a", 0.2378, 0.3107, 0.1148], ["S", "1a", 0.3034, 0.9463, 0.5069], ["S", "1a", 0.7948, 0.8475, 0.6761], ["S", "1a", 0.8764, 0.6897, 0.186]], "relaxed_in": "r²SCAN", "starting_structure": "a calculated one from the Materials Project"}, "ground_state": {"method": "r²SCAN", "program": "our DFT code", "energy_above_hull_meV_per_atom": 15, "magnetic_order": "none"}, "notes_on_the_results": {"notes": ["The remaining notes are on the crystal's structure and ground state.", "The crystal's relaxation moved far from the starting structure."]}, "run_times": {"this_property": ["Our DFT code, r²SCAN single point with Bader charges (15 atoms, 320 k-points): 1.7 min on 16 vCPUs (Intel Xeon)."]}}